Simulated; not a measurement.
{"formula": "Ti5ZnBi2", "space_group": "I4/mcm", "property": "orbital make-up of the electronic states", "method": {"name": "r²SCAN, with Löwdin's projections of the states", "program": "our DFT code", "known_error": "In our tests on 61 crystals, our DFT code and VASP agreed within 0.05 eV on a centre and 1 point on a share nine times in ten, but another choice of orbitals often changes a share by 10 to 60% of itself, and typically moves a centre by 0.1 eV, or by 0.3 for an early metal's d and 0.7 for a metal's p."}, "notes": ["Our DFT code projects the states on free atoms' orbitals, made orthogonal by Löwdin's method, and our own script averages over energy, so counts and shares are approximate.", "A shell's centre is the mean energy of the middle 80% of its filled states, over all its element's atoms, and its marks are the means around their 10% and 90% points. Its count includes its share of the bonds, so a formally empty shell has one too.", "In our tests against measurement (in arXiv:1505.05245 and arXiv:2007.11150), r²SCAN put the d states of Zn and Cd 1.6 to 3.2 eV too high.", "Energies are from the Fermi level, and states are counted down to −17 eV. A shell may have gaps between its marks, so its centre is a mean and needn't be a level. Weight in a distant band can pull a mark far out, and the centre too.", "Densities of states are of both spins, and are converged to about 5%, except beside narrow peaks and in dips. Those at the Fermi level are averaged over about 0.1 eV, so beside a steep edge they take in its tail.", "The rest of the states lies in shells that aren't named, such as most elements' outer s, or in no orbital, as between the atoms. Most metals' empty p shells aren't projected on, so their neighbours' counts and shares take in part of that weight.", "These states are calculated without spin–orbit coupling, which would split Bi 6p."], "caution": "The crystal's structure or ground state is in some doubt; see the notes after the results.", "structure": {"cell": {"a": 10.652, "c": 5.24}, "sites": [["Ti", "4b", 0, 0.5, 0.25], ["Ti", "16k", 0.0734, 0.2127, 0], ["Zn", "4a", 0, 0, 0.25], ["Bi", "8h", 0.1643, 0.6643, 0]], "relaxed_in": "r²SCAN", "starting_structure": "a guess, made by putting other elements into another crystal's structure, and relaxing or resizing it with learned potentials"}, "values": {"filled_shells": {"Ti 3d": {"electrons_per_atom": 3.1, "centre_eV": -1.26, "lower_mark_eV": -4.1, "upper_mark_eV": -0.3}, "Zn 3d": {"electrons_per_atom": 9.9, "centre_eV": -7.06, "lower_mark_eV": -7.4, "upper_mark_eV": -6.8}, "Bi 6s": {"electrons_per_atom": 1.6, "centre_eV": -11.96, "lower_mark_eV": -12.6, "upper_mark_eV": -9.6}, "Bi 6p": {"electrons_per_atom": 3.8, "centre_eV": -3.7, "lower_mark_eV": -5.4, "upper_mark_eV": -2.0}}, "states_at_the_fermi_level_per_eV_per_atom": 0.63, "mean_states_per_eV_per_atom_in_ranges_from_the_fermi_level": {"−1.5 to 0 eV": 1.02, "−0.3 to 0 eV": 0.73, "0 to 0.3 eV": 0.66, "0 to 1.5 eV": 0.92}, "shares_at_the_fermi_level_percent": {"Ti 3d": 87, "Bi 6p": 2, "the rest": 10}, "states_at_the_fermi_level_per_eV_per_atom_of_its_element": {"Ti 3d": 0.88, "Zn 3d": 0.021, "Bi 6s": 0.006, "Bi 6p": 0.053}}, "ground_state": {"method": "r²SCAN", "program": "our DFT code", "energy_above_hull_meV_per_atom": 12, "magnetic_order": "antiferromagnetic"}, "notes_on_the_results": {"notes": ["Within 1.5 eV of the Fermi level the density of states, per eV and atom and averaged over about 0.1 eV, is highest (1.66) at −0.50 eV. It stays above half of that from −1.18 to −0.23 eV. Within 1.5 eV of the Fermi level it is lowest (0.52) at −1.40 eV.", "The remaining notes are on the crystal's structure and ground state.", "Only some starts reach its moments, and DFT often gives such a metal moments that the real one lacks, so this one's may not be real."]}, "run_times": {"this_property": ["Our DFT code, r²SCAN single point with density of states (32 atoms, 112 k-points, 637-point k-mesh for the density of states, spin-polarised): 2.6 min on 16 vCPUs (AMD EPYC)."]}}